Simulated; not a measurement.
{"formula": "LiB13C2", "space_group": "Imma", "property": "point defect", "of": {"defect": "B vacancy", "site": ["B", "4e", 0, 0.25, 0.8641]}, "method": {"name": "HSE06 supercell at one k-point, with the atoms held where r²SCAN left them after a search in PBEsol, and corrected for its size", "program": "VASP 6.6.1, with our DFT code for the band gap and the permittivities, and pydefect 0.10.1 for the correction"}, "notes": ["The remaining notes are on the crystal's structure and ground state.", "The gap in r²SCAN is typically 20 to 30% too narrow, by our tests."], "caution": "Some of these results are doubtful; see the notes after them.", "structure": {"cell": {"a": 5.664, "b": 10.81, "c": 8.028}, "sites": [["Li", "4e", 0, 0.25, 0.1962], ["B", "4e", 0, 0.25, 0.8641], ["B", "8h", 0, 0.0738, 0.6772], ["B", "8h", 0, 0.1667, 0.4878], ["B", "16j", 0.1604, 0.0689, 0.3408], ["B", "16j", 0.2469, 0.0717, 0.9485], ["C", "8h", 0, 0.1193, 0.8704]], "relaxed_in": "r²SCAN", "starting_structure": "a calculated one from the Materials Project"}, "values": {"host_band_gap_eV": 3.39, "stable_charges": [1, 0, -1], "further_charges_may_be_stable": true, "transition_levels": [{"charges": "+1/0", "above_valence_band_eV": 0.71, "below_conduction_band_eV": 2.68}, {"charges": "0/-1", "above_valence_band_eV": 0.89, "below_conduction_band_eV": 2.5}]}, "ground_state": {"method": "r²SCAN", "program": "our DFT code", "energy_above_hull_meV_per_atom": 0, "magnetic_order": "none"}, "notes_on_the_results": {"notes": ["Charges from +3 to −1 were calculated, in a supercell of 128 atoms whose images lie 9.8 Å apart. There, at one mean-value k-point, away from Γ, VASP relaxed 16 defect structures with PBEsol, and then, with r²SCAN, the best at each charge that the defect held. A relaxation stops, often at its first step in the second functional, once it is predicted to gain under 4 meV more in the first or 8 meV in the second, and that gain is counted. One that runs out of steps may have up to 50 meV left. The size correction (after Kumagai and Oba) uses a static permittivity of 9.3 to 19.3 by axis. Of three sites it is on the one that is lowest at a charge of +1, by 2.00 and 2.04 eV in PBEsol. Its other charges were started only there, and on another site its levels may differ. Of the five sites that B has, only three were calculated.", "VASP then ran HSE06 on three of the defect's structures and on the perfect cell, with the atoms held. Those are the states that were stable in r²SCAN or might become so, and the hybrid hasn't tested any other charge. The valence-band top is the perfect cell's highest level, moved by r²SCAN's step from its k-point to the true top, and the gap of 3.4 eV is HSE06's by our DFT code.", "As the Fermi level rises through the gap, the defect's charge seems to go from +1 to 0, then −1. (+1/0) lies 0.71 eV above the valence-band top and 2.68 eV below the conduction-band bottom. (0/−1) lies 0.89 eV above the valence-band top and 2.50 eV below the conduction-band bottom.", "Counting from the valence-band top, the study from r²SCAN's energies, in the same gap, has (+1/0) at 0.65 eV; (0/−1) at 1.03 eV.", "At a charge of +1, its 2 nearest C (at first 1.41 Å away) move about 0.2 Å outwards. At a charge of 0, with one unpaired electron and 58% of the atoms' spin on two C, its 2 nearest C (at first 1.41 Å away) move about 0.05 Å outwards. At a charge of −1, its 2 nearest C (at first 1.41 Å away) move about 0.3 Å inwards.", "The study in r²SCAN has these doubts, which the hybrid hasn't tested. A separate search, for the crystal's doping limits, found this defect lower, with a formation energy at the valence-band top of 8.30 eV at a charge of −3, though perhaps on another site. So a stable charge or a level may be missing or wrong here.", "The charge 0 is stable by only 0.09 eV, which is within this method's error, so it may not be stable at all. HSE06 often makes so wide a gap too narrow, by a few tenths of an eV or, in the widest, by over 2 eV, so levels may lie further from one edge or both than is given, and one just inside the true gap may be missed."], "on_the_method": {"known_error": "This sort of defect wasn't checked systematically, but donors' levels deeper than 0.1 eV were 0.3 eV from measured ones on average, and anion vacancies' 0.5 eV."}}, "run_times": {"this_property": ["Our DFT code, r²SCAN single point (32 atoms, 45 k-points): 7 s on 4 vCPUs (Intel Xeon).", "Our DFT code, HSE06 single point with band energies (32 atoms, 45 k-points, bands at 4 k-points): 1.7 min on 16 vCPUs (AMD EPYC).", "Our DFT code, r²SCAN single point with band energies (32 atoms, 75 k-points, bands at 4 k-points): 9 s on 4 vCPUs (Intel Xeon).", "Our DFT code, r²SCAN DFPT Γ-point phonons, permittivity and Born charges with their ground state (32 atoms, 45 k-points, further k-points of its own for the field's response): 51 s on 16 vCPUs (AMD EPYC).", "Our DFT code, r²SCAN DFPT Γ-point phonons with their ground state (32 atoms, 160 k-points): 94 s on 16 vCPUs (AMD EPYC).", "pydefect, finite-size charge corrections, 17 runs: 2 to 4 s each on 4 vCPUs, summing to 50 s.", "Its runs, timed or not, include those on the perfect crystal, and the semilocal search for the defect's structures."]}}